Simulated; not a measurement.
{"formula": "Be4Te3Se", "space_group": "P-4m2", "property": "large polarons", "method": {"name": "r²SCAN, by Fröhlich's model and Feynman's solution of it, from the band masses, the Born charges and the vibrations at Γ", "program": "dft", "known_error": "In our tests on six simple semiconductors and halides, the electrons' coupling lay within 20% of the value that follows from measurements in five (listed by Devreese, arXiv:cond-mat/0004497) and was half of it in CuCl (whose measured phonon we took from memory), and holes, edges of d or f bands and compounds of Pb, Bi or Po weren't tested."}, "notes": ["Spin–orbit coupling is left out. Where an edge is made of the levels of Te or Se, other than s levels, it can change that carrier's mass severalfold, and the other values change with the mass.", "Masses are in electron masses, at the polar phonons' energy from each band edge, and α is the Fröhlich coupling. The model leaves out short-range forces, which can trap a carrier whatever its α.", "The remaining notes are on the crystal's structure and ground state.", "The gap in r²SCAN is typically 20 to 30% too narrow, by our tests.", "With spin–orbit coupling a gap in r²SCAN is usually too narrow, so it needn't be nearer the real one than the gap without."], "structure": {"cell": {"a": 3.92, "c": 11.049}, "sites": [["Be", "2g", 0, 0.5, 0.13], ["Be", "2g", 0, 0.5, 0.6103], ["Te", "1a", 0, 0, 0], ["Te", "2f", 0.5, 0.5, 0.2595], ["Se", "1d", 0, 0, 0.5]], "relaxed_in": "r²SCAN", "starting_structure": "a calculated one, made by putting other elements into a structure from the Materials Project or the Crystallography Open Database and relaxing it with the learned potential PET-OMat"}, "values": {"electron_frohlich_coupling": 0.283, "electron_polaron_binding_meV": 17, "electron_polaron_mass_m_e": 0.4, "hole_frohlich_coupling": 0.299, "hole_polaron_binding_meV": 18, "hole_polaron_mass_m_e": 0.42, "mean_longitudinal_polar_phonon_meV": 61}, "ground_state": {"method": "r²SCAN", "program": "dft", "energy_above_hull_meV_per_atom": 28, "magnetic_order": "none"}, "notes_on_the_results": {"notes": ["ε∞ is 6.60 and ε₀ is 8.19, and 1/ε∞ − 1/ε₀, as a mean over directions, is 0.0294. The longitudinal polar modes that screen most lie between 47 and 64 meV.", "Electrons, at Γ: the conductivity mass is 0.38, and α uses ⟨√m⟩² = 0.42. Summed over the polar modes, α is 0.28, and with a mean phonon of 61 meV the length √(ħ/2mω) is 12.2 Å. The polaron is bound by 17.4 meV, and its mass is 0.40. With the band's anisotropy, the coupling is taken to add to the polaron's mass as α = 0.32 would in a round band. By direction and band, the masses run from about 0.27 to 1.3 or more, so one mass stands for them only roughly. Another valley at M, 0.09 eV further from the gap, is left out.", "Holes, at Γ: the conductivity mass is 0.39, and α uses ⟨√m⟩² = 0.46, over 2 bands. Summed over the polar modes, α is 0.30, and with a mean phonon of 61 meV the length √(ħ/2mω) is 11.6 Å. The polaron is bound by 18.3 meV, and its mass is 0.42. With the band's anisotropy, the coupling is taken to add to the polaron's mass as α = 0.33 would in a round band. By direction and band, the masses run from about 0.15 to 1.8 or more, so one mass stands for them only roughly."]}, "run_times": {"this_property": ["r²SCAN DFPT Γ-point phonons, permittivity and Born charges with their ground state (8 atoms, 100 k-points, further k-points of its own for the field's response): 30 s on 16 vCPUs (AMD EPYC).", "r²SCAN single point with band energies, 3 runs (8 atoms, 50 k-points): from 8 s (bands at 12 k-points) to 14 s (bands at 49 k-points) on 4 vCPUs (AMD EPYC), summing to 31 s.", "Together these used 10 vCPU-minutes."]}}